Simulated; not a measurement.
{"formula": "He2CaZrF6", "space_group": "Fm-3m", "property": "spin–orbit splittings at the band edges", "method": {"name": "r²SCAN with spin–orbit coupling", "program": "dft", "known_error": "In our tests on 11 semiconductors with no atom heavier than tellurium, r²SCAN's split-off energies were typically 5% under the measured ones (in Carrier and Wei, arXiv:cond-mat/0403409), while its gaps are usually too narrow, and its spin splittings have had only one test against measurement (Sakano et al., arXiv:1205.3005)."}, "notes": ["The bands, and so the gap, were made self-consistent with spin–orbit coupling, with no atom moved.", "The crystal has an inversion, which with time reversal keeps every level twofold, so no band's spins are split.", "The remaining notes are on the crystal's structure and ground state.", "The gap of a halide in r²SCAN is typically 25 to 35% too narrow, by our tests."], "values": {"r²SCAN_gap_without_the_coupling_eV": 7.69, "r²SCAN_gap_with_the_coupling_eV": 7.65, "valence_top_at": "Γ", "conduction_bottom_at": "Γ", "valence_split_off_energy_eV": 0.031, "valence_spin_splitting_meV": 0, "valence_spin_splitting_coefficient_α_eV_Å": 0, "conduction_split_off_energy_eV": 0.099, "conduction_spin_splitting_meV": 0, "conduction_spin_splitting_coefficient_α_eV_Å": 0}, "structure": {"cell": {"a": 8.54}, "sites": [["He", "8c", 0.25, 0.25, 0.25], ["Ca", "4a", 0, 0, 0], ["Zr", "4b", 0.5, 0.5, 0.5], ["F", "24e", 0.264, 0, 0]], "relaxed_in": "r²SCAN", "starting_structure": "a calculated one from the Open Quantum Materials Database"}, "ground_state": {"method": "r²SCAN", "program": "dft", "energy_above_hull_meV_per_atom": 29, "magnetic_order": "none"}, "notes_on_the_results": {"notes": ["Without the coupling, the valence edge at Γ is a threefold level. With it, the edge there is fourfold, counting spins, and a twofold level lies 31 meV lower, which is the split-off energy.", "Without the coupling, the conduction edge at Γ is a threefold level. With it, the edge there is fourfold, counting spins, and a twofold level lies 99 meV higher, which is the split-off energy."]}, "run_times": {"this_property": ["r²SCAN+SOC single point with band energies (10 atoms, 4×4×4 k-mesh, with a search for the band edges over many further k-points): 7 s on 16 vCPUs (Intel Xeon)."]}}